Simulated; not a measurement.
{"formula": "NaAcPo2", "space_group": "R-3m", "property": "phonon spectrum", "method": {"name": "harmonic phonons by finite displacements in r²SCAN+rVV10", "program": "The DFT code for the forces and phonopy 4.13 for the interpolation, with our own scripts for the force constants and sums", "known_error": "In our tests of r²SCAN on insulators without moments, the highest optical frequency at Γ, without any longitudinal shift, was typically 1.3% from the measured one (91 crystals) and the entropy at 298 K 1.2% (62), with nine in ten within about 6 and 4%, but one soft polar mode was 30% too low."}, "notes": ["The force constants are from frozen waves at 8 distinct wavevectors, on a superlattice that is at least 18 Å across.", "The LO–TO splitting is from Born charges and ε∞ found by perturbation theory with r²SCAN.", "The optical frequencies at Γ are without the shift of the longitudinal modes.", "The sums over the modes are given whether or not the crystal survives to each temperature, and leave out anharmonicity and thermal expansion.", "An instability between the calculated wavevectors could be missed, as could a weak one to a uniform strain.", "The Debye temperature is that of a Debye spectrum with the same mean frequency, and can lie far from the usual one, which rests on the sound waves.", "The dispersion's lines are in the reciprocal axes of the conventional cell, and run from Γ up to the wave that doubles the primitive cell. A point with * is interpolated, which is least sure for the lowest branches, and can make a real mode imaginary. At ζ = 0 the longitudinal modes have their shift for that direction.", "Wavevectors q are in the reciprocal axes of the conventional cell.", "The vibrations are calculated without spin–orbit coupling, which can shift them with such heavy atoms.", "The remaining notes are on the crystal's structure and ground state.", "Nearly all the compounds of Po from which the hull is built are copies of like elements' compounds, so a missing competing phase is likelier than usual.", "Without spin–orbit coupling, the gap in r²SCAN+rVV10 of a compound of Pb, Bi or Po can be far wider than the real one, as it is in PbTe and Bi₂Te₃.", "With spin–orbit coupling a gap in r²SCAN+rVV10 is usually too narrow, so it needn't be nearer the real one than the gap without."], "caution": "The crystal's structure or ground state is in some doubt; see the notes after the results.", "structure": {"cell": {"a": 4.834, "c": 22.855}, "sites": [["Na", "3a", 0, 0, 0], ["Ac", "3b", 0, 0, 0.5], ["Po", "6c", 0, 0, 0.2521]], "relaxed_in": "r²SCAN+rVV10", "starting_structure": "a guess, made by putting other elements into a structure that learned potentials had estimated from like compounds, and scaling its cell"}, "values": {"has_imaginary_modes": false, "highest_frequency_cm-1": 154, "optical_frequencies_at_gamma_cm-1": [67, 67, 77, 77, 79, 98, 114, 114, 137], "highest_longitudinal_frequency_at_gamma_cm-1": 154, "frequencies_at_zone_boundary_cm-1": {"q = (0, 0, 3/2)": [23, 23, 34, 58, 58, 71, 81, 81, 115, 115, 119, 154], "q = (0, 1/2, 1)": [30, 36, 50, 66, 67, 80, 82, 83, 105, 115, 117, 138], "q = (1/2, 0, 1/2)": [38, 39, 54, 61, 70, 76, 83, 88, 109, 114, 117, 127]}, "dispersion_cm-1": {"(ζ, 0, 0)": {"ζ = 0": [0, 0, 0, 67, 67, 77, 79, 89, 98, 114, 137, 143], "ζ = 3/8*": [35, 37, 51, 60, 69, 75, 83, 86, 107, 115, 119, 134], "ζ = 3/4": [22, 27, 41, 67, 72, 77, 79, 98, 101, 114, 120, 127], "ζ = 9/8*": [23, 25, 33, 58, 65, 73, 81, 86, 107, 114, 124, 146], "ζ = 3/2": [30, 36, 50, 66, 67, 80, 82, 83, 105, 115, 117, 138]}, "(ζ, ζ, 0)": {"ζ = 0": [0, 0, 0, 67, 67, 77, 79, 89, 98, 114, 137, 143], "ζ = 1/6*": [26, 36, 46, 63, 65, 73, 83, 92, 103, 115, 124, 134], "ζ = 1/4": [32, 45, 48, 65, 70, 79, 83, 93, 105, 116, 118, 125], "ζ = 1/3*": [35, 50, 50, 66, 70, 77, 83, 98, 99, 117, 121, 122], "ζ = 1/2": [30, 36, 50, 66, 67, 80, 82, 83, 105, 115, 117, 138]}, "(0, 0, ζ)": {"ζ = 0": [0, 0, 0, 67, 67, 77, 77, 79, 114, 114, 118, 154], "ζ = 3/8*": [8, 8, 12, 65, 65, 78, 78, 78, 114, 114, 118, 154], "ζ = 3/4*": [15, 15, 23, 62, 62, 75, 80, 80, 114, 114, 119, 154], "ζ = 9/8*": [21, 21, 31, 59, 59, 72, 81, 81, 114, 114, 119, 154], "ζ = 3/2": [23, 23, 34, 58, 58, 71, 81, 81, 115, 115, 119, 154]}}, "density_of_states": {"bin_width_cm-1": 10, "percent_of_modes": [0, 1, 5, 9, 7, 4, 15, 10, 11, 6, 7, 13, 8, 4, 1, 0]}, "mean_frequency_cm-1": 80, "mean_frequency_by_element_cm-1": {"Na": 116, "Ac": 74, "Po": 65}, "debye_temperature_of_the_mean_frequency_K": 154, "widest_gap_cm-1": 0, "zero_point_energy_meV_per_atom": 14.9, "vibrational_free_energy_meV_per_atom": {"50 K": 13, "100 K": 3, "200 K": -33, "298 K": -80, "600 K": -271, "1000 K": -585}, "vibrational_entropy_J_per_K_mol_atoms": {"50 K": 11.9, "100 K": 25.4, "200 K": 41.6, "298 K": 51.4, "600 K": 68.7, "1000 K": 81.4}, "isochoric_heat_capacity_J_per_K_mol_atoms": {"50 K": 16.2, "100 K": 22.1, "200 K": 24.2, "298 K": 24.6, "600 K": 24.9, "1000 K": 24.9}, "isochoric_specific_heat_at_298_K_J_per_g_K": 0.147, "mean_on_site_force_constant_N_per_m": {"Na": 19, "Ac": 87, "Po": 59}, "rms_displacement_along_one_axis_at_298_K_Å": {"Na": 0.175, "Ac": 0.119, "Po": 0.122}, "rms_displacement_along_one_axis_at_0_K_Å": {"Na": 0.082, "Ac": 0.036, "Po": 0.038}, "rms_displacement_by_axis_at_298_K_Å": {"Na": {"c": 0.168, "perpendicular to c": 0.178}, "Ac": {"c": 0.139, "perpendicular to c": 0.108}, "Po": {"c": 0.125, "perpendicular to c": 0.12}}}, "ground_state": {"method": "r²SCAN+rVV10", "program": "dft", "energy_above_hull_meV_per_atom": 0, "magnetic_order": "none"}, "notes_on_the_results": {"notes": ["The zone's boundary is listed only where a wave doubles the cell. The softest mode there has 58% of its kinetic energy on Po and 42% on Ac, and moves the atoms mostly perpendicular to c. Ac moves furthest.", "The spectrum has no gap wider than 6 cm⁻¹.", "The remaining notes are on the crystal's structure and ground state.", "The crystal's relaxation moved far from the starting structure."]}, "run_times": {"this_property": ["r²SCAN+rVV10 single point, 7 runs (4 atoms, 256 k-points): 67 s to 3.2 min each on 4 vCPUs (Intel Xeon), summing to 18 min.", "r²SCAN+rVV10 single point, 27 runs: from 61 s (8 atoms, 128 k-points) to 4.2 min (16 atoms, 64 k-points) on 16 vCPUs, summing to 69 min.", "r²SCAN DFPT permittivity and Born charges with their ground state (4 atoms, 108 k-points, 864-point k-mesh for the field's response in a reduced basis, 2,048-point k-mesh for the sum of the electric susceptibility): 8.6 min on 4 vCPUs (Intel Xeon).", "phonopy, phonon spectrum and thermal properties from given force constants (4 atoms): 1 s on 4 vCPUs (AMD EPYC).", "phonopy, phonon density of states from given force constants (4 atoms): 1 s on 4 vCPUs (AMD EPYC).", "phonopy, phonon dispersion from given force constants (4 atoms): 1 s on 4 vCPUs (AMD EPYC).", "Together these used 20 vCPU-hours."]}}